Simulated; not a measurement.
{"formula": "C14H22N8O12", "space_group": "P-1", "property": "band gap", "method": {"name": "HSE06, without phonons or spin–orbit coupling, but for the values that name the coupling", "program": "dft", "known_error": "In our tests on crystals of molecules or rare-gas atoms, HSE06's gap was 2 to 4.6 eV narrower than our G₀W₀'s and 3.8 narrower than one measured band gap, though 0.3 above one edge of absorption."}, "notes": ["Coordinates of k are in the reciprocal axes of the conventional cell."], "structure": {"cell": {"a": 6.233, "b": 8.185, "c": 10.638, "alpha": 88.08, "beta": 101.44, "gamma": 109.96}, "sites": [["C", "2i", 0.0111, 0.3501, 0.3233], ["C", "2i", 0.0537, 0.7237, 0.9123], ["C", "2i", 0.0872, 0.7755, 0.7895], ["C", "2i", 0.145, 0.8434, 0.0153], ["C", "2i", 0.2103, 0.9478, 0.7728], ["C", "2i", 0.2637, 0.0145, 0.9929], ["C", "2i", 0.3742, 0.4951, 0.4799], ["H", "2i", 0.0451, 0.4104, 0.0735], ["H", "2i", 0.0261, 0.4818, 0.2938], ["H", "2i", 0.0926, 0.6877, 0.6023], ["H", "2i", 0.1241, 0.8073, 0.112], ["H", "2i", 0.246, 0.9976, 0.6805], ["H", "2i", 0.2449, 0.2326, 0.4238], ["H", "2i", 0.2857, 0.466, 0.5612], ["H", "2i", 0.3465, 0.3636, 0.3097], ["H", "2i", 0.3389, 0.1169, 0.0672], ["H", "2i", 0.3853, 0.1899, 0.8565], ["H", "2i", 0.3607, 0.6157, 0.4383], ["O", "2i", 0.1149, 0.7832, 0.3954], ["O", "2i", 0.2551, 0.0417, 0.4875], ["O", "2i", 0.2843, 1.0079, 0.291], ["O", "2i", 0.2789, 0.4252, 0.9057], ["O", "2i", 0.4807, 0.6333, 0.8001], ["O", "2i", 0.4715, 0.6173, 0.1945], ["N", "2i", 0.2186, 0.9426, 0.3902], ["N", "2i", 0.2509, 0.3523, 0.3821], ["N", "2i", 0.2919, 0.0606, 0.8736], ["N", "2i", 0.427, 0.4804, 0.8385]], "relaxed_in": "r²SCAN+rVV10", "starting_structure": "a measured one from the Crystallography Open Database"}, "values": {"band_gap_eV": 4.2, "gap_type": "indirect", "valence_top_at": "zone-boundary point k = (0, 0.5, 0)", "conduction_bottom_at": "zone-boundary point k = (−0.5, 0.5, 0.5)", "least_direct_gap_eV": 4.24, "least_direct_gap_at": "zone-boundary point k = (−0.5, 0.5, 0.5)", "band_gap_with_spin_orbit_eV": 4.2}, "ground_state": {"method": "r²SCAN+rVV10", "program": "dft", "energy_above_hull_meV_per_atom": 453, "band_gap_eV": 2.81, "magnetic_order": "none"}, "notes_on_the_results": {"notes": ["Spin–orbit coupling doesn't change the gap in r²SCAN on this structure, and so is taken not to change HSE06's.", "The remaining notes are on the crystal's structure and ground state.", "Its volume ends 7% smaller than in the measured structure from which it began. The calculation leaves out thermal and zero-point expansion."]}, "run_times": {"this_property": ["HSE06 single point with band energies (56 atoms, 24 k-points, bands at 4 k-points): 36 s on 32 vCPUs (Intel Xeon).", "r²SCAN single point, 2 runs (56 atoms): 9 s (24 k-points) and 22 s (90 k-points) on 16 vCPUs (Intel Xeon).", "r²SCAN single point with band energies, 3 runs (56 atoms, 24 k-points): from 10 s (bands at 59 k-points) to 27 s (bands at 126 k-points) on 16 vCPUs, summing to 48 s.", "r²SCAN+SOC single point with band energies (56 atoms, 24 k-points, with a search for the band edges over many further k-points): 31 s on 16 vCPUs (Intel Xeon).", "Together these used 49 vCPU-minutes.", "Of these, the runs added for a study of the band edges with spin–orbit coupling (methods run: r²SCAN, r²SCAN+SOC) used 29 vCPU-minutes.", "A calculation may also rest on runs that weren't added for it."]}}